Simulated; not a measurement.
{"case": "Sb in place of Si at the interface of Er₃Si₅(0001) on Si(111)", "method": "The results below are calculated by density functional theory, and not measured. Each follows the name of its functional. The learned potential PET-MAD relaxed 164 starting structures. From its lowest, undistorted sites and displacements of the best, r²SCAN in our DFT code (PAW, 500 eV, Gaussian smearing of 0.1 eV) relaxed 21 to 0.02 eV/Å on a shifted 3×2 k-mesh, and gave the listed sites' values on 6×4. The slab has a dipole correction. Its two ends are held, at the distance that PET-MAD's relaxation or else the clean cell gave, unless r²SCAN's stress across it was over 0.3 GPa and so reset that. HSE06, also in our DFT code, ran on the whole cell at r²SCAN's structures. Its value is its difference from r²SCAN on 2×1, added to r²SCAN's. Band edges are the bulk crystal's in the same functional, placed in the cell by the potential at its atoms. For the lower density, only each region's lowest site, and any undistorted rival of a distorted one, were relaxed again by r²SCAN in a wider cell, with spin where they had it and values on 3×3. The meshes leave a change of under about 0.03 eV between the densities unresolved. Er is trivalent, with its 4f shell in the core, and PET-MAD was given Y in its place. A site has spin only where a moment is given. Nothing has spin–orbit coupling.", "check_against_measurements": "This method failed its check against measurements: r²SCAN missed 14 segregation and partition energies at silicides and germanides by 0.46 eV (root mean square), against 0.28 eV for guessing zero, though nearly all of those rest on one study each and about half weren't at equilibrium. Its shifts at the lowest site missed 22 measured changes in the effective barrier, mostly at unknown densities of dopant, by 0.26 eV, against 0.29 eV for guessing no change, and had the right sign for only 11 of the 15 that were 0.1 eV or more. No measurement tested the segregation energy from the semiconductor's interior, which site is lowest, the barriers themselves, or any value in HSE06 or at the lower density.", "numerical_checks": "In 24 cases at contacts, r²SCAN single points in VASP came within 0.08 eV of our DFT code's for one segregation energy each and any shift, and a finer k-mesh moved those by up to 0.04 eV. A longer search found no lower site for that energy but for a form of Se in Si that only a dense sheet can take. A slab thinner by a fifth moved four dopants' energies at one contact by up to 0.07 eV from the semiconductor's interior and 0.13 eV from the metal's.", "limits": "This is one ordered interface at 0 K, with one dopant atom in each cell. It has no steps, dislocations, vacancies, clusters or second phases, which can dominate a real sample, and nothing tests whether so much of the dopant would dissolve.", "interface": "Calculated figures here are r²SCAN's, unless another method is named. Er₃Si₅ (AlB₂ type with ordered vacancies, space group P-62m, with a = 6.52 and c = 4.12 Å before straining) is laid with its (0001) face on Si(111), and its [−1 0 1 0] direction along the semiconductor's [1 0 −1]. The semiconductor has r²SCAN's own lattice, and the contact is strained to fit it, by +2.2% both along that direction and across it. This orientation was picked because it fits a small cell, and needn't be the one in which a real film grows. The Si ends in a plane of 6 Si. The next plane has 6 Er, and the one over it 10 Si. The bonds from the semiconductor to the contact, up to 1.2 times the sum of the covalent radii, are 24 Si–Er of 2.98 to 3.06 Å. The slab has 29 Å of the semiconductor under 14 Å of the contact. The contact's far face is held on the strained crystal's sites, and is bare. Hydrogen closes every bond of the semiconductor's far face. The learned potential PET-MAD searched over where each crystal ends and how the two lie, with single atoms of Er and Si added or removed, and r²SCAN relaxed 4 of its lowest structures. The lowest of those was taken. Short anneals with that potential then found no lower arrangement of the same atoms. Er has its 4f shell in the core, and in that search the learned potential treated it as yttrium. The search may have missed a lower structure, and kept only abrupt ones, so any mixing or further reaction of the two crystals is left out. The structure wasn't compared with a measured one.", "definitions": "The segregation energy is that of the cell with Sb on the lowest site found at the interface, less that with it on the lowest found in one side's interior, both in place of Si. It is negative where the dopant prefers the interface, which reaches from about 4.5 Å under the boundary to 4.0 Å over it. The boundary is the height at which Si, below, meets Er₃Si₅. The energies in sites count from that lowest site at the interface. Every cell is neutral and has one dopant, so in an interior too the dopants form a sheet. Its carriers can pass to the other side, 1 to 2 nm away, so that reference isn't a bulk crystal's at a set Fermi level. The shift is the doped cell's barrier for electrons less the clean cell's, from the electrostatic potential at the deep atoms of each side, so that it includes any band bending in the first 1 to 2 nm. The barrier for holes changes by as much the other way. A barrier lies between the Fermi level and a band edge of bulk Si, and is negative where the Fermi level is in that band. Sb was also tried in place of Er or as an interstitial, with DFT only where the potential put that near the lowest. Sites that replace different atoms are compared at the chemical potentials that the crystals Si and Er₃Si₅ set.", "warnings": ["HSE06 had a coarse k-mesh here, on which other contacts' shifts were up to about 0.1 eV off.", "Some of these results are doubtful; see the notes after them."], "dopant_density_in_1e14_per_cm2": 1.3, "segregation_energy_eV": {"from the interior of Si": {"r2SCAN": -0.76, "HSE06": -0.87}, "from the interior of Er₃Si₅": {"r2SCAN": 0.45, "HSE06": 0.46}}, "electron_barrier_shift_eV": {"r2SCAN": -0.06, "HSE06": -0.07}, "lowest_site_at_the_interface": {"relaxed_in": "r2SCAN", "place": "the second atomic layer of Er₃Si₅", "sort": "in place of Si", "height_over_the_boundary_A": 3.0, "neighbours": "4 Si at 2.65 to 3.13 Å and 6 Er at 2.98 to 3.51 Å", "replaces_atom": 132, "moved_off_that_site_A": 1.3}, "partition_energy_eV": {"inside Er₃Si₅ less inside Si": {"r2SCAN": -1.21, "HSE06": -1.33}}, "barriers_eV": {"r2SCAN": {"clean": {"for electrons": 0.1, "for holes": 0.68}, "doped": {"for electrons": 0.04, "for holes": 0.74}}, "HSE06": {"clean": {"for electrons": 0.18, "for holes": 0.97}, "doped": {"for electrons": 0.11, "for holes": 1.04}}}, "at_a_lower_density_in_r2SCAN": {"dopant_density_in_1e14_per_cm2": 0.65, "segregation_energy_eV": {"from the interior of Si": -0.68, "from the interior of Er₃Si₅": 0.28}, "electron_barrier_shift_eV": -0.04, "neighbours_at_the_interface": "3 Si at 2.60 to 2.63 Å and 3 Er at 3.12 to 3.15 Å"}, "sites": [{"relaxed_in": "r2SCAN", "place": "the interior of Si", "sort": "in place of Si", "height_over_the_boundary_A": -14.5, "neighbours": "4 Si at 2.56 to 2.57 Å", "replaces_atom": 52, "counts_as_the_interface": false, "energy_eV": {"r2SCAN": 0.76, "HSE06": 0.87}, "raises_the_upper_ends_levels_against_the_lowers_by_eV": {"r2SCAN": 0.14}}, {"relaxed_in": "r2SCAN", "place": "the sixth atomic layer of Si", "sort": "in place of Si", "height_over_the_boundary_A": -8.2, "neighbours": "4 Si at 2.56 to 2.57 Å", "replaces_atom": 56, "counts_as_the_interface": false, "energy_eV": {"r2SCAN": 0.74}}, {"relaxed_in": "r2SCAN", "place": "the third atomic layer of Si", "sort": "in place of Si", "height_over_the_boundary_A": -4.3, "neighbours": "4 Si at 2.54 to 2.56 Å", "replaces_atom": 104, "counts_as_the_interface": true, "energy_eV": {"r2SCAN": 0.73, "HSE06": 0.78}, "electron_barrier_shift_eV": {"r2SCAN": -0.09, "HSE06": -0.17}}, {"relaxed_in": "r2SCAN", "place": "the second atomic layer of Si", "sort": "in place of Si", "height_over_the_boundary_A": -2.0, "neighbours": "4 Si at 2.55 to 2.64 Å and 1 Er at 3.12 Å", "replaces_atom": 105, "counts_as_the_interface": true, "energy_eV": {"r2SCAN": 0.57}, "electron_barrier_shift_eV": {"r2SCAN": -0.07}}, {"relaxed_in": "r2SCAN", "place": "the first atomic layer of Si", "sort": "in place of Si", "height_over_the_boundary_A": -1.1, "neighbours": "3 Si at 2.60 to 2.62 Å and 3 Er at 3.14 Å", "replaces_atom": 110, "counts_as_the_interface": true, "energy_eV": {"r2SCAN": 0.05, "HSE06": 0.07}, "electron_barrier_shift_eV": {"r2SCAN": -0.06, "HSE06": -0.08}}, {"relaxed_in": "r2SCAN", "place": "the second atomic layer of Er₃Si₅", "sort": "in place of Si", "height_over_the_boundary_A": 3.0, "neighbours": "4 Si at 2.65 to 3.13 Å and 6 Er at 2.98 to 3.51 Å", "replaces_atom": 132, "moved_off_that_site_A": 1.3, "counts_as_the_interface": true, "energy_eV": {"r2SCAN": 0.0, "HSE06": 0.0}, "electron_barrier_shift_eV": {"r2SCAN": -0.06, "HSE06": -0.07}}, {"relaxed_in": "r2SCAN", "place": "the interior of Er₃Si₅", "sort": "in place of Si", "height_over_the_boundary_A": 7.1, "neighbours": "1 Si at 2.57 Å and 6 Er at 2.95 to 3.12 Å", "replaces_atom": 152, "largest_move_of_another_atom_A": 1.6, "counts_as_the_interface": false, "energy_eV": {"r2SCAN": -0.45, "HSE06": -0.46}}], "change_in_an_electrons_potential_energy": {"about": "In r²SCAN, with the dopant on that lowest site: the median over the other atoms in slices of 4 Å, against the deep atoms of Si.", "height_over_the_boundary_A": [-30, -27, -23, -18, -14, -10, -6, -1, 2, 6, 10, 14], "eV": [0.0, 0.0, 0.0, 0.0, 0.0, 0.0, -0.01, -0.02, 0.03, 0.1, 0.07, 0.04]}, "structures": {"about": "Cartesian positions in Å, both relaxed in r²SCAN. The doped one has the lowest site at the interface, and began from PET-MAD's relaxed structure. Atoms count from 1.", "cell": [[0.0, 6.6678, 0.0], [-11.5489, 0.0, 0.0], [0.0, 0.0, 59.832]], "boundary_z": 38.17, "held_atoms": [1, 2, 8, 9, 15, 16, 22, 23, 29, 30, 36, 37, 43, 44, 45, 46, 47, 48, 162, 163, 164, 165, 166, 167, 168, 169, 183, 184, 185, 186, 187, 188, 189, 190], "clean": ["Si -1.924 3.334 7.995", "Si 0.001 4.446 8.755", "Si 0.000 4.446 11.109", "Si -9.624 5.557 11.896", "Si -9.624 5.557 14.252", "Si -7.699 0.000 15.038", "Si -7.699 0.000 17.395", "Si -3.849 0.000 7.995", "Si -1.924 1.112 8.755", "Si -1.924 1.112 11.109", "Si 0.000 2.223 11.896", "Si 0.000 2.223 14.252", "Si -9.624 3.334 15.038", "Si -9.624 3.333 17.395", "Si -9.623 3.334 7.995", "Si -7.699 4.446 8.755", "Si -7.699 4.446 11.109", "Si -5.774 5.557 11.896", "Si -5.774 5.557 14.252", "Si -3.849 0.000 15.038", "Si -3.849 0.000 17.395", "Si 0.001 0.000 7.995", "Si -9.623 1.112 8.755", "Si -9.624 1.112 11.109", "Si -7.699 2.223 11.896", "Si -7.699 2.223 14.252", "Si -5.774 3.334 15.038", "Si -5.774 3.333 17.395", "Si -5.774 3.334 7.995", "Si -3.849 4.446 8.755", "Si -3.849 4.446 11.109", "Si -1.924 5.557 11.896", "Si -1.924 5.557 14.252", "Si 0.000 0.000 15.038", "Si 0.000 0.000 17.395", "Si -7.699 0.000 7.995", "Si -5.774 1.112 8.755", "Si -5.774 1.112 11.109", "Si -3.849 2.223 11.896", "Si -3.849 2.223 14.252", "Si -1.925 3.334 15.038", "Si -1.925 3.333 17.395", "H -1.925 3.335 6.500", "H -3.849 0.000 6.500", "H -9.623 3.334 6.500", "H 0.000 0.001 6.500", "H -5.774 3.334 6.500", "H -7.699 0.000 6.500", "Si -5.774 1.110 18.181", "Si -5.774 1.111 20.538", "Si -3.850 2.221 21.324", "Si -3.850 2.221 23.681", "Si -1.925 3.332 24.467", "Si -1.925 3.333 26.825", "Si 0.000 4.443 27.610", "Si 0.000 4.443 29.968", "Si -9.625 5.554 30.754", "Si -7.699 4.444 18.181", "Si -7.699 4.444 20.538", "Si -5.774 5.555 21.324", "Si -5.775 5.555 23.681", "Si -3.850 -0.002 24.467", "Si -3.850 -0.002 26.825", "Si -1.925 1.110 27.611", "Si -1.925 1.110 29.968", "Si 0.000 2.220 30.754", "Si -1.925 1.111 18.181", "Si -1.925 1.111 20.538", "Si 0.000 2.221 21.324", "Si 0.000 2.221 23.682", "Si -9.624 3.332 24.467", "Si -9.624 3.332 26.825", "Si -7.700 4.444 27.610", "Si -7.700 4.444 29.968", "Si -5.775 5.554 30.754", "Si -3.850 4.444 18.181", "Si -3.850 4.444 20.538", "Si -1.925 5.555 21.324", "Si -1.925 5.555 23.681", "Si 0.000 -0.002 24.467", "Si 0.000 -0.002 26.825", "Si -9.624 1.109 27.611", "Si -9.624 1.109 29.968", "Si -7.700 2.221 30.752", "Si -9.624 1.110 18.181", "Si -9.624 1.111 20.538", "Si -7.699 2.221 21.324", "Si -7.699 2.221 23.681", "Si -5.775 3.332 24.467", "Si -5.775 3.332 26.825", "Si -3.850 4.443 27.610", "Si -3.850 4.443 29.968", "Si -1.925 5.554 30.752", "Si 0.000 4.444 18.181", "Si 0.000 4.444 20.538", "Si -9.624 5.555 21.324", "Si -9.624 5.555 23.682", "Si -7.699 -0.001 24.467", "Si -7.699 -0.001 26.825", "Si -5.775 1.109 27.611", "Si -5.775 1.109 29.968", "Si -3.850 2.220 30.754", "Si -9.625 5.554 33.113", "Si -7.700 -0.002 33.888", "Si -7.700 0.003 36.228", "Si -5.781 1.114 37.136", "Si 0.000 2.220 33.113", "Si -9.624 3.330 33.888", "Si -9.623 3.334 36.231", "Si -7.700 4.441 37.131", "Si -5.775 5.554 33.113", "Si -3.849 6.664 33.888", "Si -3.849 6.668 36.231", "Si -1.926 1.107 37.131", "Si -7.700 2.220 33.110", "Si -5.776 3.330 33.888", "Si -5.777 3.334 36.231", "Si -3.844 4.448 37.136", "Si -1.925 5.554 33.110", "Si -0.002 6.664 33.888", "Si -0.002 6.668 36.231", "Si -9.619 1.114 37.136", "Si -3.850 2.220 33.113", "Si -1.925 3.332 33.888", "Si -1.926 3.336 36.228", "Si -0.007 4.448 37.136", "Er -11.511 0.023 39.209", "Er -3.890 0.024 39.209", "Er -1.926 3.289 39.208", "Si -9.347 1.273 41.216", "Si -6.054 1.273 41.216", "Si -1.926 0.789 41.214", "Si -3.851 2.220 41.129", "Si -0.001 2.220 41.129", "Er -11.434 0.065 43.206", "Er -3.966 0.065 43.206", "Er -1.926 3.200 43.209", "Er -5.736 3.358 39.209", "Er -9.664 3.357 39.209", "Er -7.700 6.623 39.208", "Si -3.572 4.607 41.216", "Si -0.280 4.607 41.216", "Si -7.700 4.123 41.214", "Si -9.625 5.554 41.129", "Si -5.775 5.554 41.129", "Er -5.660 3.399 43.206", "Er -9.741 3.399 43.206", "Er -7.700 6.534 43.209", "Si -9.352 1.268 45.236", "Si -6.048 1.268 45.236", "Si -1.926 0.802 45.242", "Si -3.853 2.220 45.224", "Si 0.001 2.220 45.224", "Er -11.441 0.059 47.251", "Er -3.960 0.059 47.251", "Er -1.926 3.209 47.247", "Si -9.345 1.273 49.281", "Si -6.056 1.273 49.281", "Si -1.926 0.784 49.284", "Si -3.853 2.217 49.299", "Si 0.000 2.217 49.299", "Er -11.448 0.056 51.309", "Er -3.954 0.056 51.309", "Er -1.926 3.212 51.309", "Si -9.344 1.270 53.332", "Si -6.057 1.270 53.332", "Si -1.926 0.783 53.332", "Si -3.851 2.219 53.332", "Si -0.002 2.219 53.332", "Si -3.578 4.602 45.236", "Si -0.274 4.602 45.236", "Si -7.701 4.136 45.242", "Si -9.627 5.554 45.224", "Si -5.773 5.553 45.224", "Er -5.667 3.393 47.251", "Er -9.734 3.393 47.251", "Er -7.701 6.543 47.247", "Si -3.571 4.607 49.281", "Si -0.282 4.607 49.281", "Si -7.701 4.118 49.284", "Si -9.627 5.551 49.299", "Si -5.774 5.551 49.299", "Er -5.673 3.390 51.309", "Er -9.728 3.390 51.309", "Er -7.701 6.546 51.309", "Si -3.570 4.604 53.332", "Si -0.283 4.604 53.332", "Si -7.701 4.117 53.332", "Si -9.626 5.553 53.332", "Si -5.776 5.553 53.332"], "doped": ["Si -1.924 3.334 7.940", "Si 0.001 4.446 8.700", "Si 0.000 4.446 11.055", "Si -9.624 5.557 11.842", "Si -9.624 5.556 14.199", "Si -7.699 0.000 14.986", "Si -7.699 -0.001 17.344", "Si -3.849 0.000 7.940", "Si -1.924 1.112 8.700", "Si -1.924 1.112 11.055", "Si 0.000 2.223 11.842", "Si 0.000 2.223 14.199", "Si -9.624 3.333 14.986", "Si -9.624 3.333 17.344", "Si -9.623 3.334 7.940", "Si -7.699 4.446 8.700", "Si -7.699 4.446 11.055", "Si -5.774 5.557 11.842", "Si -5.774 5.556 14.199", "Si -3.849 0.000 14.986", "Si -3.850 -0.001 17.344", "Si 0.001 0.000 7.940", "Si -9.623 1.112 8.700", "Si -9.624 1.112 11.055", "Si -7.699 2.223 11.842", "Si -7.699 2.223 14.199", "Si -5.774 3.333 14.986", "Si -5.774 3.333 17.344", "Si -5.774 3.334 7.940", "Si -3.849 4.446 8.700", "Si -3.849 4.446 11.055", "Si -1.924 5.557 11.842", "Si -1.925 5.556 14.199", "Si 0.000 0.000 14.986", "Si 0.000 -0.001 17.344", "Si -7.699 0.000 7.940", "Si -5.774 1.112 8.700", "Si -5.774 1.112 11.055", "Si -3.849 2.223 11.842", "Si -3.849 2.223 14.199", "Si -1.925 3.333 14.986", "Si -1.925 3.333 17.344", "H -1.924 3.335 6.445", "H -3.849 0.000 6.445", "H -9.623 3.334 6.445", "H 0.000 0.001 6.445", "H -5.774 3.334 6.445", "H -7.699 0.000 6.445", "Si -5.774 1.110 18.130", "Si -5.775 1.110 20.488", "Si -3.850 2.221 21.274", "Si -3.850 2.221 23.632", "Si -1.925 3.332 24.418", "Si -1.925 3.331 26.776", "Si -0.001 4.443 27.562", "Si -0.002 4.443 29.919", "Si -9.628 5.556 30.704", "Si -7.699 4.444 18.130", "Si -7.699 4.444 20.488", "Si -5.775 5.555 21.274", "Si -5.775 5.556 23.632", "Si -3.850 -0.002 24.418", "Si -3.850 -0.001 26.776", "Si -1.925 1.109 27.564", "Si -1.925 1.108 29.923", "Si -0.002 2.222 30.708", "Si -1.925 1.110 18.130", "Si -1.925 1.110 20.488", "Si 0.000 2.221 21.274", "Si 0.000 2.221 23.632", "Si -9.624 3.333 24.419", "Si -9.624 3.333 26.777", "Si -7.700 4.445 27.563", "Si -7.700 4.447 29.922", "Si -5.772 5.556 30.705", "Si -3.850 4.444 18.130", "Si -3.850 4.444 20.488", "Si -1.925 5.555 21.274", "Si -1.925 5.555 23.632", "Si 0.000 -0.002 24.418", "Si -0.001 -0.001 26.776", "Si -9.625 1.111 27.562", "Si -9.626 1.112 29.920", "Si -7.700 2.223 30.703", "Si -9.624 1.110 18.130", "Si -9.624 1.110 20.488", "Si -7.699 2.221 21.274", "Si -7.700 2.222 23.632", "Si -5.775 3.333 24.419", "Si -5.775 3.333 26.777", "Si -3.849 4.443 27.562", "Si -3.849 4.443 29.919", "Si -1.925 5.553 30.710", "Si 0.000 4.444 18.130", "Si 0.000 4.444 20.488", "Si -9.624 5.555 21.274", "Si -9.624 5.556 23.632", "Si -7.700 -0.001 24.419", "Si -7.700 0.000 26.777", "Si -5.774 1.111 27.563", "Si -5.774 1.112 29.920", "Si -3.849 2.222 30.708", "Si -9.629 5.556 33.062", "Si -7.700 -0.002 33.825", "Si -7.700 -0.005 36.162", "Si -5.793 1.120 37.057", "Si -0.004 2.223 33.068", "Si -9.626 3.334 33.838", "Si -9.622 3.346 36.179", "Si -7.700 4.445 37.093", "Si -5.770 5.556 33.063", "Si -3.845 6.669 33.846", "Si -3.835 6.681 36.188", "Si -1.926 1.113 37.158", "Si -7.700 2.225 33.060", "Si -5.774 3.334 33.838", "Si -5.778 3.346 36.179", "Si -3.849 4.453 37.086", "Si -1.925 5.550 33.071", "Si -0.005 6.669 33.846", "Si -0.016 6.680 36.188", "Si -9.607 1.119 37.057", "Si -3.847 2.223 33.068", "Si -1.925 3.328 33.862", "Si -1.926 3.327 36.212", "Si -0.002 4.453 37.086", "Er -11.364 -0.023 39.129", "Er -4.037 -0.022 39.129", "Er -1.926 3.373 39.224", "Si -9.337 1.297 41.182", "Si -6.063 1.298 41.182", "Sb -1.926 -0.523 41.171", "Si -3.734 2.035 41.118", "Si -0.117 2.034 41.118", "Er -11.360 0.040 43.221", "Er -4.041 0.040 43.221", "Er -1.926 3.257 43.169", "Er -5.743 3.347 39.174", "Er -9.658 3.346 39.174", "Er -7.700 6.628 39.145", "Si -3.895 4.375 41.192", "Si 0.043 4.374 41.191", "Si -7.700 4.062 41.191", "Si -9.523 5.582 41.106", "Si -5.878 5.582 41.106", "Er -5.697 3.375 43.209", "Er -9.704 3.375 43.208", "Er -7.700 6.540 43.209", "Si -9.314 1.279 45.250", "Si -6.087 1.279 45.250", "Si -1.926 0.824 45.168", "Si -3.875 2.221 45.212", "Si 0.023 2.220 45.212", "Er -11.454 0.063 47.236", "Er -3.947 0.063 47.236", "Er -1.926 3.198 47.230", "Si -9.349 1.272 49.285", "Si -6.052 1.273 49.285", "Si -1.926 0.773 49.275", "Si -3.848 2.218 49.300", "Si -0.004 2.218 49.300", "Er -11.448 0.056 51.309", "Er -3.954 0.056 51.309", "Er -1.926 3.212 51.309", "Si -9.344 1.270 53.332", "Si -6.057 1.270 53.332", "Si -1.926 0.783 53.332", "Si -3.851 2.219 53.332", "Si -0.001 2.219 53.332", "Si -3.586 4.594 45.220", "Si -0.267 4.594 45.220", "Si -7.700 4.120 45.258", "Si -9.614 5.550 45.234", "Si -5.787 5.551 45.235", "Er -5.662 3.390 47.257", "Er -9.739 3.390 47.257", "Er -7.701 6.538 47.265", "Si -3.557 4.611 49.272", "Si -0.296 4.611 49.272", "Si -7.700 4.124 49.287", "Si -9.634 5.550 49.298", "Si -5.767 5.550 49.298", "Er -5.673 3.390 51.309", "Er -9.728 3.390 51.309", "Er -7.701 6.546 51.309", "Si -3.570 4.604 53.332", "Si -0.283 4.604 53.332", "Si -7.701 4.117 53.332", "Si -9.626 5.553 53.332", "Si -5.776 5.553 53.332"]}, "notes_on_the_results": {"warnings": ["In r²SCAN the Fermi level of the doped cell lies at or past a band edge of Si. Carriers then limit the shift, which depends on the method's gap and the slab's thickness.", "At the interface, the lowest site is a distorted one only at the higher density, and the lower density's values take an undistorted one.", "In r²SCAN Sb lies lower inside Er₃Si₅ than on any site that was found at the interface.", "In r²SCAN the segregation energy from Er₃Si₅ changes by −0.17 eV at the lower density, so the main value isn't a lone dopant's.", "2 of the relaxed structures had rearranged the cell in a way that also lowers the clean one, and were set aside. So the clean structure isn't the lowest of its composition."]}, "run_times": ["r²SCAN relaxation in our DFT code, 26 runs (190 to 191 atoms): 184 to 703 s each on 16 vCPUs (AMD EPYC).", "search of the dopant's sites with the learned potential PET-MAD (190 atoms): 437 s on 16 vCPUs (Intel Xeon).", "r²SCAN single point in our DFT code, 17 runs (2 to 190 atoms): 3 to 880 s each on 16 vCPUs (AMD EPYC, Intel Xeon).", "run in our DFT code that needed a larger machine (190 atoms): 606 s on 16 vCPUs (AMD EPYC).", "r²SCAN single point in our DFT code, 6 runs (190 to 380 atoms): 301 to 667 s each on 32 vCPUs (AMD EPYC).", "HSE06 single point in our DFT code, 6 runs (190 atoms): 1,039 to 3,959 s each on 60 vCPUs (AMD EPYC, Intel Xeon).", "r²SCAN relaxation in our DFT code, 5 runs (380 atoms): 320 to 670 s each on 32 vCPUs (AMD EPYC, Intel Xeon).", "r²SCAN band edges of a bulk crystal in our DFT code, 2 runs (2 atoms): 5 s each on 16 vCPUs (AMD EPYC).", "HSE06 band edges of a bulk crystal in our DFT code (2 atoms): 7 s on 16 vCPUs (AMD EPYC)."]}